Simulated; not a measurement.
{"molecule": "Hf(OMe)3(OSiMe3)", "what": "How trimethoxo(trimethylsiloxo)hafnium ionises, takes up an electron and breaks into ions, in the gas", "formula": "C6H18HfO4Si", "ligands": {"OMe": "methoxo", "OSiMe3": "trimethylsiloxo"}, "about": "Each species is calculated as one molecule in vacuum, in its lowest form found. Molecules are chosen to fill series, and some have never been made.", "series": ["The ions of M(OMe)3(OSiMe3), in the gas", "The ions of Hf(OMe)3X, in the gas", "Ions by the loss of OMe from M(OMe)3(OSiMe3), in the gas", "Ions by the loss of OMe from Hf(OMe)3X, in the gas", "Ions by the loss of OSiMe3 from M(OMe)3(OSiMe3), in the gas", "Ions by the loss of X from Hf(OMe)3X, in the gas"], "method": {"program": "PySCF 2.15.1, with density fitting. Our own code converges most of its orbitals, by direct minimisation, moves the atoms, and does some of its sums in a faster order.", "structures": "Relaxed in ωB97X-D3(BJ) and def2-TZVP (def2-SVP on C and H past 12 atoms), with core potentials beyond Kr, and with diffuse s and p functions for an anion. Differences of its forces gave the harmonic vibrations. Hirshfeld's charges and spins rest on spherical, spin-restricted Hartree–Fock atoms in their ground configurations, with fractional fillings.", "search": "A neutral's shapes, conformers and spins were searched with the learned potential OrbMol-v2, and then with DFT. Each ion was relaxed in its likely spins, first in def2-SVP, from the neutral's structure, from forms that the potential proposed and, with up to 8 atoms, from stretched and bent ones. It's the lowest form that any start reached, even if its bonds changed. Other isomers weren't searched for, and may lie lower.", "energies": "Differences of single points on those structures, with all electrons and scalar relativity (X2C), in x2c-TZVPPall with diffuse s, p and d functions (on H, x2c-TZVPall with a diffuse s). Each electronic state is the lowest found in ωB97X-D3(BJ), and the other methods start from it. Open shells are unrestricted, and so is a singlet where that was found to lower it. The main method is ωB97M-V, whose VV10 term is added after convergence, and B2GP-PLYP is a double hybrid. Each species has the spin that is lowest in ωB97M-V, unless all three other functionals put another lower. PBE0, and r²SCAN more so, tend to spread a hole or an extra electron too widely, which makes such ions too stable. An anion counts only if it holds its electron, in ωB97M-V and at its own structure, since the energy of one that doesn't depends on the basis.", "shared_terms": "Every method's value includes the same spin–orbit shift, from two-component X2C with Boettger's screening, in a split-valence basis, with 30% exact and 70% non-collinear Slater exchange, whose spin part is scaled where a transition metal's spin would otherwise change. In tests that scaling itself lowered a state by up to 0.14 eV (2% of an ionisation energy), and which states had it isn't recorded. The shift can also miss much of a degenerate level's lowering, which matters most in small radicals of heavy metals. Adiabatic values and thresholds are for 0 K, with the same unscaled zero-point energies. Vertical ones have none. An affinity is positive where the anion lies below the neutral.", "neutrals_whose_search_was_refined_in_PBE0-D3(BJ)_in_dft": ["Hf(OMe)3(OSiMe3)", "OCH3", "Hf(OMe)3", "OSiMe3"]}, "checks_against_measurements": ["On 24 measured vertical ionisation energies of transition metals' compounds (d⁰ and d¹⁰ halides and oxides, metallocenes and two carbonyls), ωB97M-V is off by a mean of 0.22 eV (2.3%), which passes the limit of 5% that was set beforehand, as do its trends. It had no case like this one, so this counts as unchecked.", "On 23 measured adiabatic ionisation energies of transition metals' compounds (small oxides, carbonyls, Cp compounds and three monofluorides), ωB97M-V is off by a mean of 0.22 eV (2.9%), which passes the limit of 5% that was set beforehand, as do its trends. It had no case like this one, so this counts as unchecked.", "On 36 measured adiabatic electron affinities of transition metals' compounds (mostly oxides and carbonyls, with only two halides), ωB97M-V is off by a mean of 0.20 eV (9.8%), which passes the limit of 12% that was set beforehand, as do its trends. It had no case like this one, so this counts as unchecked.", "On 14 measured vertical detachment energies (two thirds of them of metal halides' closed-shell anions), ωB97M-V is off by a mean of 0.13 eV (2.7%), but that is too few to judge. It gave no value for 1 more. Its mean signed error is -2.0%, and its largest is 0.22 eV. Its differences between related molecules are 17% off, and 5 of the 5 that are clearly not zero have the right sign. The other methods' mean errors are PBE0-D3(BJ) 11.1% on 14, r²SCAN-D4 15.0% on 14, B2GP-PLYP-D3(BJ) 5.4% on 14, CCSD(T) 1.2% on 14.", "On 16 measured thresholds of dissociative ionisation (of halomethanes, three hydrides and three carbonyls), ωB97M-V is off by a mean of 0.25 eV (2.1%), which passes the limit of 3% that was set beforehand, as do its trends. It had no case like this one, so this counts as unchecked.", "Vertical affinities and the other thresholds have no check of their own."], "check_of_the_search": "120 of these molecules, of up to 25 atoms, were drawn at random and calculated again from other starts, with twice the search. Of 63 main-group ones, 59 kept their ionisation energies and adiabatic affinity within 0.05 eV (about 0.5% of an ionisation energy), and in 1 a value changed by over 0.2 eV or only one search found the ion. Of 57 with a transition metal, 54 kept their ionisation energies and adiabatic affinity within 0.05 eV (about 0.5% of an ionisation energy), and in none a value changed by over 0.2 eV or only one search found the ion.", "check_in_a_second_code": "Psi4 1.11 repeated ωB97M-V's single points for 56 small molecules drawn at random, from its own first guess and with no search for the electronic state. Of 99 adiabatic ionisation energies and affinities, 88 agree within 0.02 eV (about 0.2% of an ionisation energy, or 1% of an affinity), and 9 differ by over 0.1 eV. In 8 of those Psi4's total energies are the higher, as they would be if it stopped in a higher state. The median difference is 0.3 meV. ", "ionisation": {"vertical_ionisation_energy": {"eV": {"ωB97M-V": 9.7, "PBE0-D3(BJ)": 8.99, "r²SCAN-D4": 8.46, "B2GP-PLYP-D3(BJ)": 9.61}, "agreement": "They agree on its sign, and span 1.24 eV (13% of ωB97M-V's).", "of_which_eV": {"spin–orbit": 0.0}}, "adiabatic_ionisation_energy": {"eV": {"ωB97M-V": 8.83, "PBE0-D3(BJ)": 8.67, "r²SCAN-D4": 8.53, "B2GP-PLYP-D3(BJ)": 8.76}, "agreement": "They agree on its sign, and span 0.30 eV (3% of ωB97M-V's).", "of_which_eV": {"zero-point": -0.03, "spin–orbit": 0.01}}, "the_ion's_relaxation_from_the_neutral's_structure_in_ωB97M-V_eV": -0.86, "the_orbital_that_is_emptied_in_ωB97M-V": {"percent_on": {"O 2p": 46, "C 2p": 38, "H 1s": 6, "Si 3p": 4}, "rms_radius_Å": 2.5, "without_that_electron_it_is_a": "doublet"}}, "attachment": {"adiabatic_electron_affinity": {"eV": {"ωB97M-V": -0.64, "PBE0-D3(BJ)": -0.6, "r²SCAN-D4": -0.51, "B2GP-PLYP-D3(BJ)": -0.67}, "agreement": "They agree on its sign, and span 0.16 eV (25% of ωB97M-V's).", "of_which_eV": {"zero-point": 0.06, "spin–orbit": -0.07}}, "anion's_vertical_detachment_energy": {"eV": {"ωB97M-V": 1.21, "PBE0-D3(BJ)": 1.26, "r²SCAN-D4": 1.31, "B2GP-PLYP-D3(BJ)": 1.18}, "agreement": "They agree on its sign, and span 0.13 eV (11% of ωB97M-V's).", "of_which_eV": {"spin–orbit": 0.0}}, "the_extra_electron's_orbital_in_the_relaxed_anion_in_ωB97M-V": {"percent_on": {"Hf 5d": 46, "Hf 6s": 34, "O 2p": 5, "beyond the free atoms' filled and partly filled shells": 10}, "rms_radius_Å": 2.0, "without_that_electron_it_is_a": "singlet"}, "notes": ["At the neutral's structure, Hf(OMe)3(OSiMe3)⁻ isn't bound in these calculations, so no vertical affinity is given.", "In ωB97M-V the anion lies above the neutral and a free electron, so it's at best metastable."]}, "breaking": {"a_threshold_is": "The least energy that an electron has to bring, for two parts at rest in their lowest forms. An ion can appear later than that, since no barrier or rate of breaking is calculated, and attachment happens only at the molecule's resonances, which aren't calculated either. A negative threshold means that the step gives out energy. To break a bond into neutrals or an ion pair, an electron usually has to excite the molecule first, which can take several eV more than the energy given. Only the breaks that are listed were calculated, and another, such as one within a ligand or the loss of H2 or HX, may need less.", "breaks": [{"parts": [{"species": "Hf(OMe)2(OSiMe3)", "name": "dimethoxo(trimethylsiloxo)hafnium", "spins": {"Hf(OMe)2(OSiMe3)": "doublet", "Hf(OMe)2(OSiMe3)⁺": "singlet", "Hf(OMe)2(OSiMe3)⁻": "singlet"}, "in_ωB97M-V_eV": {"adiabatic ionisation energy, to Hf(OMe)2(OSiMe3)⁺ (rearranged)": 5.56, "adiabatic electron affinity": 0.46}, "notes": ["Hf(OMe)2(OSiMe3)⁺ has 1 new Hf–C contact at a bonding distance (2.39 Å) and 1 new Hf–Si contact at a bonding distance (2.79 Å).", "In the search's def2-SVP, the lowest form with the neutral's bonds is a singlet 0.4 eV higher, which may not be a minimum."]}, {"species": "OCH3", "name": "methoxy radical", "spins": {"OCH3": "doublet", "OCH3⁺": "singlet", "OCH3⁻": "singlet"}, "in_ωB97M-V_eV": {"adiabatic ionisation energy, to OCH3⁺ (rearranged)": 7.17, "adiabatic electron affinity": 1.46}, "notes": ["OCH3⁺ has 1 stretched or broken C–H bond (1.89 Å) and 1 new O–H contact at a bonding distance (0.98 Å).", "In the search's def2-SVP, the lowest form with the neutral's bonds is a triplet 3.5 eV higher, which may not be a minimum."]}], "thresholds": [{"bond dissociation energy at 0 K": "Hf(OMe)3(OSiMe3) → Hf(OMe)2(OSiMe3) + OCH3", "eV": {"ωB97M-V": 5.14, "PBE0-D3(BJ)": 4.93, "r²SCAN-D4": 4.9, "B2GP-PLYP-D3(BJ)": 5.22}, "agreement": "They agree on its sign, and span 0.32 eV (6% of ωB97M-V's).", "of_which_eV": {"zero-point": -0.13, "spin–orbit": 0.06}}, {"dissociative ionisation": "e⁻ + Hf(OMe)3(OSiMe3) → Hf(OMe)2(OSiMe3)⁺ (rearranged) + OCH3 + 2 e⁻", "eV": {"ωB97M-V": 10.7, "PBE0-D3(BJ)": 10.51, "r²SCAN-D4": 10.51, "B2GP-PLYP-D3(BJ)": 10.74}, "agreement": "They agree on its sign, and span 0.23 eV (2% of ωB97M-V's).", "of_which_eV": {"zero-point": -0.09, "spin–orbit": 0.02}, "dissociation_energy_of_Hf(OMe)3(OSiMe3)⁺_into_these_in_ωB97M-V_eV": 1.87}, {"dissociative ionisation": "e⁻ + Hf(OMe)3(OSiMe3) → Hf(OMe)2(OSiMe3) + OCH3⁺ (rearranged) + 2 e⁻", "eV": {"ωB97M-V": 12.31, "PBE0-D3(BJ)": 12.3, "r²SCAN-D4": 12.34, "B2GP-PLYP-D3(BJ)": 12.39}, "agreement": "They agree on its sign, and span 0.09 eV (1% of ωB97M-V's).", "of_which_eV": {"zero-point": -0.02, "spin–orbit": 0.06}, "dissociation_energy_of_Hf(OMe)3(OSiMe3)⁺_into_these_in_ωB97M-V_eV": 3.49}, {"dissociative attachment": "e⁻ + Hf(OMe)3(OSiMe3) → Hf(OMe)2(OSiMe3)⁻ + OCH3", "eV": {"ωB97M-V": 4.68, "PBE0-D3(BJ)": 4.56, "r²SCAN-D4": 4.58, "B2GP-PLYP-D3(BJ)": 4.74}, "agreement": "They agree on its sign, and span 0.18 eV (4% of ωB97M-V's).", "of_which_eV": {"zero-point": -0.18, "spin–orbit": 0.08}, "dissociation_energy_of_Hf(OMe)3(OSiMe3)⁻_into_these_in_ωB97M-V_eV": 4.04}, {"dissociative attachment": "e⁻ + Hf(OMe)3(OSiMe3) → Hf(OMe)2(OSiMe3) + OCH3⁻", "eV": {"ωB97M-V": 3.68, "PBE0-D3(BJ)": 3.56, "r²SCAN-D4": 3.51, "B2GP-PLYP-D3(BJ)": 3.72}, "agreement": "They agree on its sign, and span 0.21 eV (6% of ωB97M-V's).", "of_which_eV": {"zero-point": -0.16, "spin–orbit": 0.06}, "dissociation_energy_of_Hf(OMe)3(OSiMe3)⁻_into_these_in_ωB97M-V_eV": 3.04}, {"ion pair": "e⁻ + Hf(OMe)3(OSiMe3) → Hf(OMe)2(OSiMe3)⁺ (rearranged) + OCH3⁻ + e⁻", "eV": {"ωB97M-V": 9.24, "PBE0-D3(BJ)": 9.13, "r²SCAN-D4": 9.12, "B2GP-PLYP-D3(BJ)": 9.24}, "agreement": "They agree on its sign, and span 0.12 eV (1% of ωB97M-V's).", "of_which_eV": {"zero-point": -0.12, "spin–orbit": 0.02}}]}, {"parts": [{"species": "Hf(OMe)3", "name": "trimethoxohafnium", "spins": {"Hf(OMe)3": "doublet", "Hf(OMe)3⁺": "singlet", "Hf(OMe)3⁻": "singlet"}, "in_ωB97M-V_eV": {"adiabatic ionisation energy": 5.93, "adiabatic electron affinity": 0.34}}, {"species": "OSiMe3", "name": "trimethylsiloxyl radical", "spins": {"OSiMe3": "doublet", "OSiMe3⁺": "singlet", "OSiMe3⁻": "singlet"}, "in_ωB97M-V_eV": {"adiabatic ionisation energy, to OSiMe3⁺ (rearranged)": 5.95, "adiabatic electron affinity": 2.89}, "notes": ["OSiMe3⁺ has 1 stretched or broken Si–C bond (2.78 Å) and 1 new C–O contact at a bonding distance (1.45 Å).", "In the search's def2-SVP, the lowest form with the neutral's bonds is a triplet 3.8 eV higher, which may not be a minimum."]}], "thresholds": [{"bond dissociation energy at 0 K": "Hf(OMe)3(OSiMe3) → Hf(OMe)3 + OSiMe3", "eV": {"ωB97M-V": 5.99, "PBE0-D3(BJ)": 5.78, "r²SCAN-D4": 5.74, "B2GP-PLYP-D3(BJ)": 6.11}, "agreement": "They agree on its sign, and span 0.37 eV (6% of ωB97M-V's).", "of_which_eV": {"zero-point": -0.06, "spin–orbit": 0.07}}, {"dissociative ionisation": "e⁻ + Hf(OMe)3(OSiMe3) → Hf(OMe)3⁺ + OSiMe3 + 2 e⁻", "eV": {"ωB97M-V": 11.93, "PBE0-D3(BJ)": 11.75, "r²SCAN-D4": 11.73, "B2GP-PLYP-D3(BJ)": 12.01}, "agreement": "They agree on its sign, and span 0.28 eV (2% of ωB97M-V's).", "of_which_eV": {"zero-point": -0.01, "spin–orbit": 0.03}, "dissociation_energy_of_Hf(OMe)3(OSiMe3)⁺_into_these_in_ωB97M-V_eV": 3.1}, {"dissociative ionisation": "e⁻ + Hf(OMe)3(OSiMe3) → Hf(OMe)3 + OSiMe3⁺ (rearranged) + 2 e⁻", "eV": {"ωB97M-V": 11.94, "PBE0-D3(BJ)": 11.82, "r²SCAN-D4": 11.88, "B2GP-PLYP-D3(BJ)": 12.01}, "agreement": "They agree on its sign, and span 0.19 eV (2% of ωB97M-V's).", "of_which_eV": {"zero-point": 0.04, "spin–orbit": 0.07}, "dissociation_energy_of_Hf(OMe)3(OSiMe3)⁺_into_these_in_ωB97M-V_eV": 3.12}, {"dissociative attachment": "e⁻ + Hf(OMe)3(OSiMe3) → Hf(OMe)3⁻ + OSiMe3", "eV": {"ωB97M-V": 5.66, "PBE0-D3(BJ)": 5.49, "r²SCAN-D4": 5.52, "B2GP-PLYP-D3(BJ)": 5.74}, "agreement": "They agree on its sign, and span 0.25 eV (4% of ωB97M-V's).", "of_which_eV": {"zero-point": -0.13, "spin–orbit": 0.07}, "dissociation_energy_of_Hf(OMe)3(OSiMe3)⁻_into_these_in_ωB97M-V_eV": 5.02}, {"dissociative attachment": "e⁻ + Hf(OMe)3(OSiMe3) → Hf(OMe)3 + OSiMe3⁻", "eV": {"ωB97M-V": 3.1, "PBE0-D3(BJ)": 3.04, "r²SCAN-D4": 2.97, "B2GP-PLYP-D3(BJ)": 3.15}, "agreement": "They agree on its sign, and span 0.18 eV (6% of ωB97M-V's).", "of_which_eV": {"zero-point": -0.08, "spin–orbit": 0.07}, "dissociation_energy_of_Hf(OMe)3(OSiMe3)⁻_into_these_in_ωB97M-V_eV": 2.46}, {"ion pair": "e⁻ + Hf(OMe)3(OSiMe3) → Hf(OMe)3⁺ + OSiMe3⁻ + e⁻", "eV": {"ωB97M-V": 9.03, "PBE0-D3(BJ)": 9.01, "r²SCAN-D4": 8.96, "B2GP-PLYP-D3(BJ)": 9.05}, "agreement": "They agree on its sign, and span 0.09 eV (1% of ωB97M-V's).", "of_which_eV": {"zero-point": -0.03, "spin–orbit": 0.03}}]}], "notes": ["In ωB97M-V the lowest dissociative ionisation here is e⁻ + Hf(OMe)3(OSiMe3) → Hf(OMe)2(OSiMe3)⁺ (rearranged) + OCH3 + 2 e⁻, at 10.70 eV. It's the lowest in the other methods too.", "Of the thresholds given, the lowest whose ion keeps its own bonds is e⁻ + Hf(OMe)3(OSiMe3) → Hf(OMe)3⁺ + OSiMe3 + 2 e⁻, at 11.93 eV.", "In ωB97M-V the lowest dissociative attachment here is e⁻ + Hf(OMe)3(OSiMe3) → Hf(OMe)3 + OSiMe3⁻, at 3.10 eV. It's the lowest in the other methods too."]}, "structures": [{"species": "Hf(OMe)3(OSiMe3)", "spin": "singlet", "in_ωB97X-D3(BJ)": {"parts": [{"part": "Hf", "count": 1, "Hirshfeld_charge_e": 0.9}, {"part": "OMe", "count": 3, "distances_Å": {"Hf–O": 1.93}, "Hirshfeld_charge_e": -0.21}, {"part": "OSiMe3", "count": 1, "distances_Å": {"Hf–O": 1.95}, "Hirshfeld_charge_e": -0.25}], "angles_degrees": {"O–Hf–O": [109, 110]}, "zero_point_energy_eV": 6.529, "atoms_Å": "Hf 0.000 0.000 0.000; C -0.993 2.767 -1.550; O -0.580 1.611 -0.891; H -1.781 2.538 -2.290; H -0.148 3.238 -2.084; H -1.399 3.502 -0.833; C 3.265 -0.427 -0.447; O 1.897 -0.251 -0.252; H 3.685 0.392 -1.058; H 3.800 -0.441 0.520; H 3.469 -1.381 -0.965; C -1.652 -2.624 -1.195; O -0.970 -1.524 -0.681; H -0.946 -3.364 -1.614; H -2.242 -3.123 -0.406; H -2.344 -2.318 -2.000; C -1.225 2.165 3.768; Si -0.668 0.401 3.502; C -2.013 -0.781 4.039; C 0.895 0.072 4.474; O -0.363 0.174 1.908; H -0.446 2.876 3.447; H -1.444 2.359 4.831; H -2.138 2.380 3.189; H -2.939 -0.607 3.467; H -1.706 -1.826 3.874; H -2.247 -0.660 5.109; H 0.731 0.217 5.554; H 1.244 -0.962 4.319; H 1.703 0.752 4.159"}}, {"species": "Hf(OMe)3(OSiMe3)⁺", "spin": "doublet", "⟨S²⟩_in_ωB97M-V": 0.75, "starts_relaxed": {"by the learned potential": 40, "by DFT": 3}, "in_ωB97X-D3(BJ)": {"parts": [{"part": "Hf", "count": 1, "Hirshfeld_charge_e": 0.93, "Hirshfeld_spin": 0.0}, {"part": "OMe", "count": 1, "distances_Å": {"Hf–O": 1.93}, "Hirshfeld_charge_e": -0.17, "Hirshfeld_spin": 0.0}, {"part": "OMe", "count": 2, "distances_Å": {"Hf–O": 1.904}, "Hirshfeld_charge_e": -0.15, "Hirshfeld_spin": 0.0}, {"part": "OSiMe3", "count": 1, "distances_Å": {"Hf–O": 2.051}, "Hirshfeld_charge_e": 0.54, "Hirshfeld_spin": 0.99}], "angles_degrees": {"O–Hf–O": [101, 108, 110, 111, 112, 113]}, "zero_point_energy_eV": 6.498, "atoms_Å": "Hf 0.000 0.000 0.000; C -1.476 2.787 -0.898; O -0.952 1.665 -0.221; H -0.662 3.450 -1.233; H -2.137 3.361 -0.227; H -2.062 2.471 -1.775; C 3.231 0.372 -0.567; O 1.878 0.250 -0.195; H 3.450 1.407 -0.874; H 3.879 0.110 0.285; H 3.460 -0.305 -1.406; C -1.109 -2.376 -2.015; O -0.694 -1.386 -1.101; H -1.499 -3.250 -1.469; H -1.904 -1.980 -2.667; H -0.261 -2.697 -2.640; C -2.416 1.436 2.830; Si -0.608 0.291 3.372; C -1.276 -0.751 4.731; C 0.520 1.682 3.801; O -0.386 -0.406 1.973; H -2.026 1.906 1.917; H -2.499 2.042 3.740; H -3.135 0.619 2.702; H -2.062 -1.432 4.375; H -0.443 -1.365 5.118; H -1.660 -0.140 5.562; H 0.165 2.241 4.679; H 1.506 1.250 4.048; H 0.655 2.372 2.955"}}, {"species": "Hf(OMe)3(OSiMe3)⁻", "spin": "doublet", "⟨S²⟩_in_ωB97M-V": 0.75, "starts_relaxed": {"by the learned potential": 40, "by DFT": 3}, "in_ωB97X-D3(BJ)": {"parts": [{"part": "Hf", "count": 1, "Hirshfeld_charge_e": 0.52, "Hirshfeld_spin": 0.84}, {"part": "OMe", "count": 1, "distances_Å": {"Hf–O": 2.008}, "Hirshfeld_charge_e": -0.35, "Hirshfeld_spin": 0.03}, {"part": "OMe", "count": 1, "distances_Å": {"Hf–O": 1.992}, "Hirshfeld_charge_e": -0.35, "Hirshfeld_spin": 0.04}, {"part": "OMe", "count": 1, "distances_Å": {"Hf–O": 2.024}, "Hirshfeld_charge_e": -0.33, "Hirshfeld_spin": 0.03}, {"part": "OSiMe3", "count": 1, "distances_Å": {"Hf–O": 2.046}, "Hirshfeld_charge_e": -0.49, "Hirshfeld_spin": 0.06}], "angles_degrees": {"O–Hf–O": [88, 90, 93, 95, 134, 171]}, "zero_point_energy_eV": 6.474, "atoms_Å": "Hf 0.000 0.000 0.000; C -1.536 2.669 -0.631; O -0.653 1.645 -0.949; H -2.535 2.505 -1.088; H -1.165 3.644 -1.009; H -1.684 2.767 0.464; C 1.775 -1.074 -2.632; O 0.948 -0.754 -1.582; H 1.575 -2.097 -3.020; H 1.648 -0.373 -3.485; H 2.845 -1.042 -2.339; C -0.962 -2.989 -0.217; O -0.852 -1.779 0.456; H -1.988 -3.143 -0.615; H -0.261 -3.060 -1.073; H -0.749 -3.842 0.462; C -1.849 1.587 4.260; Si -1.629 0.205 2.993; C -3.342 -0.294 2.394; C -0.866 -1.267 3.877; O -0.711 0.725 1.776; H -0.870 1.905 4.657; H -2.478 1.267 5.108; H -2.323 2.467 3.793; H -3.837 0.553 1.889; H -3.240 -1.115 1.667; H -3.989 -0.629 3.223; H -1.499 -1.619 4.711; H -0.736 -2.087 3.154; H 0.126 -1.007 4.281"}}], "run_times": ["ωB97X-D3(BJ) relaxations of a neutral species, with its vibrations, and its single points in four functionals and with spin–orbit coupling, and its ions at that structure, its Hartree–Fock orbitals and its dipole in small fields, in PySCF, 2 runs (25 to 30 atoms): 1,610 to 2,532 s each on 16 vCPUs (AMD EPYC).", "search over the ions' shapes, conformers and spins, with the learned potential OrbMol-v2, 5 runs (5 to 30 atoms): 34 to 275 s each on 4 vCPUs (AMD EPYC).", "ωB97X-D3(BJ) relaxations of a cation, with its vibrations, and its single points in four functionals and with spin–orbit coupling, in PySCF, 2 runs (25 to 30 atoms): 1,611 to 4,319 s each on 16 vCPUs (AMD EPYC).", "ωB97X-D3(BJ) relaxations of an anion, with its vibrations, and its single points in four functionals and with spin–orbit coupling, in PySCF, 2 runs (25 to 30 atoms): 1,810 to 4,454 s each on 16 vCPUs (AMD EPYC).", "search over shapes, conformers and spins, with the learned potential OrbMol-v2 (25 atoms): 58 s on 4 vCPUs (AMD EPYC).", "ωB97X-D3(BJ) relaxations of a neutral species, with its vibrations, and its single points in four functionals and with spin–orbit coupling, and its ions at that structure, its Hartree–Fock orbitals and its dipole in small fields, in PySCF, 2 runs (5 to 14 atoms): 64 to 1,105 s each on 4 vCPUs (AMD EPYC).", "ωB97X-D3(BJ) relaxations of a cation, with its vibrations, and its single points in four functionals and with spin–orbit coupling, in PySCF, 2 runs (5 to 14 atoms): 71 to 470 s each on 4 vCPUs (AMD EPYC).", "ωB97X-D3(BJ) relaxations of an anion, with its vibrations, and its single points in four functionals and with spin–orbit coupling, in PySCF, 2 runs (5 to 14 atoms): 70 to 505 s each on 4 vCPUs (AMD EPYC).", "ωB97X-D3(BJ) relaxations of a neutral species, with its vibrations, and its single points in four functionals and with spin–orbit coupling, and its ions at that structure, its Hartree–Fock orbitals and its dipole in small fields, in PySCF (16 atoms): 1,121 s on 8 vCPUs (AMD EPYC).", "ωB97X-D3(BJ) relaxations of a cation, with its vibrations, and its single points in four functionals and with spin–orbit coupling, in PySCF (16 atoms): 555 s on 8 vCPUs (AMD EPYC).", "ωB97X-D3(BJ) relaxations of an anion, with its vibrations, and its single points in four functionals and with spin–orbit coupling, in PySCF (16 atoms): 1,238 s on 8 vCPUs (AMD EPYC)."]}